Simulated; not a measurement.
{"formula": "Pt2NiGe", "space_group": "P4/mmm", "property": "magnetocrystalline anisotropy and orbital moments", "method": {"name": "r²SCAN with spin–orbit coupling, in the projected form, by second variation, summed by tetrahedra", "program": "dft", "known_error": "On 20 ferromagnetic metals in our tests, given their measured structures and orders, it had the measured easy direction for 16 and the anisotropy constant within a factor of two for 10, but another order can reverse its sign. r²SCAN has no unique form for spins that can tilt. On 60 random magnets with small cells, in the DFT code but with smearing, older PAW data and coarser k-meshes, the spin–orbit part in its multicollinear form, which we trust less, differed from the projected form's by a median of 21%, and had the other sign for 6. In the projected form, second variation came within 10% of self-consistent runs for 56 of the 58 of those that had both."}, "notes": ["With so heavy an element, second variation can be a third off a self-consistent result.", "The anisotropy is for 0 K, and includes the dipolar energy. We haven't tested the orbital moments against measurements."], "caution": "The crystal's structure or ground state is in some doubt; see the notes after the results.", "structure": {"cell": {"a": 3.872, "c": 3.699}, "sites": [["Pt", "2e", 0, 0.5, 0.5], ["Ni", "1a", 0, 0, 0], ["Ge", "1c", 0.5, 0.5, 0]], "relaxed_in": "r²SCAN", "starting_structure": "a calculated one from the Alexandria database"}, "values": {"anisotropy_constant_MJ_per_m3": 6.34, "anisotropy_energy_meV_per_magnetic_atom": 2.2, "easy_axis": "c", "direction_is_clear_of_the_k_point_error": true, "orbital_moments_μB": {"spins along c": {"Ni": -0.007}, "spins along a": {"Ni": 0.018}}}, "ground_state": {"method": "r²SCAN", "program": "dft", "energy_above_hull_meV_per_atom": 61, "magnetic_order": "antiferromagnetic"}, "notes_on_the_results": {"notes": ["In the calculated order, spins are opposed in all of the Ni–Ni pairs at 3.70 Å and in all at 3.87 Å. The real crystal's pattern can be another.", "Spin–orbit coupling is added to the collinear state by second variation. In r²SCAN the spin moments within atomic spheres are Ni ±0.59 μB.", "The easy axis is c. Spins at right angles to it, along a, cost 2.19 meV per magnetic atom more, so K = 6.34 MJ/m³, to within about 0.44 from the k-points and how they are summed.", "In meV per magnetic atom, the energy along a less that along c is made of +1.89 from spin–orbit coupling in second variation with smearing, +0.30 from removing the smearing and +0.00 from the dipolar fields between the atoms (without a sample's shape). Half the change in each element's spin–orbit energy is Pt +1.53, Ni −0.02, Ge +0.03. That splits what two elements cause together equally between them, and would add up to the first part if second order were exact.", "Orbital moments are means over a site's atoms, projected on orthogonalised (Löwdin) atomic orbitals, in second variation, and positive where parallel to the atom's spin.", "The dipolar part is summed over the spin density of the run without spin–orbit coupling. It leaves out each atom's field on itself, taking an atom to be all the points that lie nearest to it.", "In its projected form, r²SCAN sees the spin density only along the direction that is being tested, so a tilt of the spins away from that direction has no exchange field.", "The finest k-mesh has 9,261 points. The directions' energies are summed on it by tetrahedra, which have no smearing but converge more slowly with the k-mesh. The density, the spin and orbital moments and the elements' shares have a Gaussian smearing of 0.1 eV. The PAW data and the cutoff, of 627 eV, are the defaults of the DFT code.", "The remaining notes are on the crystal's structure and ground state.", "Another structure of this formula, one from the Materials Project in space group Fmmm, lies 45 meV per atom below the crystal.", "Only some starts reach its moments, and DFT often gives such a metal moments that the real one lacks, so this one's may not be real."]}, "run_times": {"this_property": ["r²SCAN single point (8 atoms, 7×7×7 k-mesh, spin-polarised): 21 s on 4 vCPUs (Intel Xeon).", "NumPy and SciPy, dipolar sum over the spin density: 4 s on 4 vCPUs (Intel Xeon).", "r²SCAN single point with force-theorem magnetic anisotropy, continued from the converged state, 2 runs (8 atoms, 7×7×7 k-mesh, spin-polarised): 3.3 min (14×14×14 k-mesh for the non-self-consistent bands) and 6.9 min (21×21×21 k-mesh for the non-self-consistent bands) on 4 vCPUs (Intel Xeon).", "Together these used 42 vCPU-minutes."]}}